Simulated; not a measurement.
{"formula": "C26H18I2N2Pd", "space_group": "P-1", "property": "relaxed structure and formation energy", "method": {"name": "r²SCAN+rVV10", "program": "dft", "known_error": "On molecular and organic crystals with hydrogen in our tests, none with a Hubbard U, it put 14 formation energies 0.1 eV per atom below their measured enthalpies, and made volumes 5% too small, on average. Its competing phases and elements may have used any of our builds. Put on one zero, their energies agreed within 0.13 meV per atom in nine of ten, but about one magnetic run in fifty ended in another state."}, "notes": ["The values with spin–orbit coupling rest on a further run, with no atom moved. All the others leave it out.", "The hull is built from a list of measured and predicted phases of these elements, in the same method. Most of those were relaxed by a learned potential and then loosely by DFT, which in a few left the potential's cell as it was.", "In our tests the cohesive energies of 22 transition metals missed by 0.4 eV per atom on average, and a compound carries its elements' errors in proportion.", "The formation energy leaves out zero-point energy, which matters with so much hydrogen.", "The cohesive energy is relative to free atoms, and not to free molecules.", "An organic compound can lie far above the hull and still keep, since its bonds change only over high barriers.", "The groups are judged by their atoms' distances, and leave out bonds to metals.", "A label such as H1 counts that element's sites, in the structure's order.", "Our list of phases has no other structure of this formula, so none was compared.", "With spin–orbit coupling a gap in r²SCAN+rVV10 is usually too narrow, so it needn't be nearer the real one than the gap without."], "caution": "Some of these results are doubtful; see the notes after them.", "values": {"formation_energy_eV_per_atom": -0.004, "energy_above_hull_meV_per_atom": 184, "cohesive_energy_eV_per_atom": 5.3, "band_gap_eV": 1.81, "gap_is_direct": false, "least_direct_gap_eV": 1.87, "density_g_per_cm3": 2.15, "volume_Å3_per_atom": 11.33, "magnetic_order": "none", "formation_energy_with_spin_orbit_eV_per_atom": -0.003, "band_gap_with_spin_orbit_eV": 1.67, "least_direct_gap_with_spin_orbit_eV": 1.69, "covalent_groups_of_non_metals_per_formula_unit": {"C13H9N": 2}, "dimensions_of_bonding": 0, "is_polar": false, "nearest_neighbours_Å": {"H–C": 1.08, "N–C": 1.35, "C–C": 1.37, "N–Pd": 2.05, "Pd–I": 2.64}, "neighbours": {"N": "2 C at 1.35 and 1.36 Å (120° apart) and 1 Pd at 2.05 Å", "H1, H2, H3, H4, H5, H6, H7, H8 and H9": "1 C at 1.08 to 1.09 Å", "Pd": "2 N at 2.05 Å (180° apart) and 2 I at 2.64 Å [PdN₂I₂ square]", "C1, C6, C7, C8, C9, C10, C11, C12 and C13": "1 H at 1.08 to 1.09 Å and 2 C at 1.37 to 1.42 Å (C–C–C 120 to 121°)", "C2 and C5": "3 C at 1.39 to 1.44 Å", "C3 and C4": "1 N at 1.35 to 1.36 Å and 2 C at 1.41 to 1.44 Å", "I": "1 Pd at 2.64 Å"}, "lowest_mixture_of_other_formulas": [{"formula": "C", "share_of_atoms": 0.48}, {"formula": "CH4", "space_group": "I-43m", "share_of_atoms": 0.255, "formation_energy_eV_per_atom": -0.258, "structure_is_from": "the Materials Project"}, {"formula": "NH4I", "space_group": "P4/nmm", "share_of_atoms": 0.245, "formation_energy_eV_per_atom": -0.499, "structure_is_from": "the Materials Project"}, {"formula": "Pd", "share_of_atoms": 0.02}], "energy_above_that_mixture_meV_per_atom": 184}, "structure": {"cell": {"a": 8.782, "b": 8.919, "c": 9.134, "alpha": 113.68, "beta": 116.22, "gamma": 95.32}, "sites": [["N", "2i", 0.0233, 0.0887, 0.2567], ["H", "2i", 0.0418, 0.325, 0.73], ["H", "2i", 0.2688, 0.854, 0.4248], ["H", "2i", 0.2903, 0.1408, 0.0292], ["H", "2i", 0.3321, 0.1671, 0.2804], ["H", "2i", 0.3573, 0.4916, 0.8823], ["H", "2i", 0.3684, 0.4506, 0.1341], ["H", "2i", 0.384, 0.615, 0.4339], ["H", "2i", 0.4389, 0.7873, -0.0171], ["H", "2i", 0.4476, 0.9243, 0.2817], ["Pd", "1a", 0, 0, 0], ["C", "2i", 0.0375, 0.2582, 0.5985], ["C", "2i", 0.1205, 0.8683, 0.562], ["C", "2i", 0.1244, 0.9517, 0.7353], ["C", "2i", 0.1797, 0.2054, 0.4152], ["C", "2i", 0.1897, 0.2972, 0.5909], ["C", "2i", 0.2774, 0.9161, 0.5589], ["C", "2i", 0.2872, 0.0772, 0.8985], ["C", "2i", 0.338, 0.2399, 0.4115], ["C", "2i", 0.3546, 0.423, 0.7522], ["C", "2i", 0.4323, 0.0377, 0.7195], ["C", "2i", 0.4365, 0.1178, 0.8904], ["C", "2i", 0.4955, 0.3601, 0.5709], ["C", "2i", 0.4955, 0.5454, 0.257], ["I", "2i", 0.0469, 0.7075, 0.9846]], "relaxed_in": "r²SCAN+rVV10", "before_relaxation": {"source": "a measured one from the Crystallography Open Database", "space_group": "P-1", "cell": {"a": 8.918, "b": 9.037, "c": 9.205, "alpha": 114.32, "beta": 114.58, "gamma": 96.97}, "sites": [["N", "2i", 0.0212, 0.0891, 0.255], ["H", "2i", 0.0453, 0.3174, 0.7136], ["H", "2i", 0.2689, 0.8618, 0.4414], ["H", "2i", 0.2913, 0.1273, 0.0117], ["H", "2i", 0.3283, 0.1781, 0.291], ["H", "2i", 0.3619, 0.4817, 0.8637], ["H", "2i", 0.39, 0.4681, 0.1568], ["H", "2i", 0.4055, 0.624, 0.443], ["H", "2i", 0.4593, 0.8038, 0.0032], ["H", "2i", 0.4692, 0.9387, 0.2914], ["Pd", "1a", 0, 0, 0], ["C", "2i", 0.04, 0.2578, 0.5981], ["C", "2i", 0.118, 0.8665, 0.56], ["C", "2i", 0.1246, 0.9487, 0.7348], ["C", "2i", 0.1786, 0.2048, 0.4132], ["C", "2i", 0.1893, 0.2953, 0.589], ["C", "2i", 0.273, 0.9141, 0.5568], ["C", "2i", 0.2851, 0.0718, 0.8953], ["C", "2i", 0.3333, 0.2382, 0.4063], ["C", "2i", 0.3538, 0.4186, 0.7471], ["C", "2i", 0.4278, 0.0326, 0.7138], ["C", "2i", 0.4332, 0.113, 0.8864], ["C", "2i", 0.4911, 0.3564, 0.5639], ["C", "2i", 0.4991, 0.5514, 0.2646], ["I", "2i", 0.0434, 0.7135, 0.9842]]}}, "measured": ["Measured at 200 K: a = 8.918 Å, b = 9.037 Å, c = 9.205 Å, α = 114.32°, β = 114.58° and γ = 96.97° (Zeitschrift für Kristallographie - New Crystal Structures 225, 693, 2010; COD 8102849). The relaxed volume is 3.5% smaller. In the measured cell, the relaxed fractional coordinates put every atom but H within 0.07 Å of its measured place, and every H within 0.20 Å. A measured place of H is often rough, above all where it was found with X-rays, which hardly see H and put it too near the atom that it is bonded to."], "notes_on_the_results": {"notes": ["DFT reaches this structure both by itself and after a learned potential has taken the relaxation's first steps. No distortion of lower symmetry was looked for, except any that an order of spins or orbitals brings, so the crystal may be unstable against one.", "The strongest bonds, judged by their lengths, form separate PdC₂₆N₂H₁₈I₂ groups, and the shortest contact between those is H–H at 2.33 Å. Between atoms other than H it is C–C at 3.25 Å.", "The formation energy is relative to N₂ molecules, H₂ molecules, fcc Pd (ferromagnetic in r²SCAN+rVV10, unlike the real metal; the moments lower that metal by about 10 meV per Pd atom), graphite and solid I₂.", "No moments survive from a start with parallel spins.", "The band gap is indirect, from the zone-boundary point k = (0.5, 0, 0) to a point near k = (−0.21, 0.04, 0.14). The least direct gap lies at a point near k = (−0.19, 0.04, 0.11). Here k is in the reciprocal axes of the conventional cell.", "In our tests on crystals of molecules, so narrow a gap in r²SCAN+rVV10 was typically 25 to 40% narrower than HSE06's."]}, "run_times": {"relaxation_and_ground_state": ["The learned potential PET-MAD, first guess at the structure, which DFT may not use (49 atoms): 29 s on 4 vCPUs (AMD EPYC).", "r²SCAN+rVV10 single point, 3 runs (49 atoms): from 8 s (18 k-points) to 19 s (3×3×3 k-mesh, spin-polarised) on 16 vCPUs (AMD EPYC), summing to 43 s.", "r²SCAN+rVV10 relaxation, 4 runs (49 atoms): from 14 s (3×3×3 k-mesh, 2 steps) to 25 s (80 k-points, 2 steps) on 16 vCPUs, summing to 83 s.", "r²SCAN+rVV10 single point with band energies, 3 runs (49 atoms, 3×3×3 k-mesh): from 15 s (bands at 45 k-points) to 28 s (bands at 107 k-points) on 16 vCPUs (AMD EPYC), summing to 60 s.", "r²SCAN+rVV10+SOC single point with band energies, 2 runs (49 atoms, 18 k-points): 16 s (bands at 14 k-points) and 17 s (with a search for the band edges over many further k-points) on 16 vCPUs (AMD EPYC).", "Together these used 60 vCPU-minutes."]}}